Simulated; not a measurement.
{"material": "amorphous Zr₃₆Ti₂₇Hf₂₂Y₁₅ oxide", "nominal_atomic_percent": {"Hf": 7.52, "O": 65.81, "Ti": 9.23, "Y": 5.13, "Zr": 12.31}, "how_its_cells_were_made": "The learned potential PET-MAD-S 1.6 cooled 6 melts of about 99 atoms (starting temperature 3900 to 4400 K) at 86 to 96 K/ps, with its pressure corrected to DFT's, to 45% of their starting temperature, and then to 300 K in a few ps. VASP, in r²SCAN+rVV10 without spin, then relaxed each glass's atoms and volume at 0 K. Springs kept the hot anions from pairing. So fast a quench leaves more disorder than a real glass has, and the composition may really crystallise or unmix.", "cells": 6, "density": {"method": "The volume that VASP's r²SCAN+rVV10 gave after the learned potential's quench.", "known_error": "It was 4% from the measured density (root mean square) in 45 oxide glasses and dense films.", "g_per_cm3": 5.89}, "thermal_conductivity": {"method": "Calculated by the harmonic theory of Allen and Feldman, in r²SCAN+rVV10 without spin, by our plane-wave PAW DFT code. That relaxed each cell's atoms again at its volume, to 0.003 eV/Å, and found its force constants by perturbation theory, at 500 eV and Γ. They were interpolated to 4×4×4 wavevectors, with the long-ranged forces of the Born charges. A mode's diffusivity sums its couplings to the others by the heat flux, and we gave that sum's delta function a Gaussian's standard deviation of 1.1 to 1.2 meV, which is four spacings of the lower half of the modes. The modes have Bose–Einstein statistics, and the structure is frozen at every temperature. Anharmonicity, the long free paths of sound waves, any electrons' heat and a film's interfaces are left out.", "known_error": "It usually reads low, and it failed its check on films. For about 55 bulk oxide glasses at room temperature, it gave a median 0.8 of the measured value, and 0.65 to 1.1 for eight in ten. About a quarter of those were measured as diffusivities, which we multiplied by our own heat capacities. For 19 oxide and nitride films the median was 0.8 too, but that range was 0.5 to 1.6, and it predicted the changes between one laboratory's films no better than assuming none. In–Zn and In–Ga–Zn oxides read 0.45 to 0.75, and no oxide of Hf or Zr could be checked. Other temperatures are nearly unchecked, and the cold values can be much lower still, as Si₃N₄'s was at 100 K.", "numerical_tests": "In tests on three to fourteen oxide cells each, other k-points, a higher cutoff or HSE06 moved the value at 300 K by under 2%. Twice the atoms moved Al₂O₃'s by 2%, and SiO₂'s by −1 ± 8%. VASP's force constants, with our own sum, agreed within 3% in two cells.", "cautions": ["Some of these results are doubtful; see the notes after them."], "at_300_k_w_per_m_k": 0.948, "its_standard_error_over_the_cells": 0.01, "by_cell_at_300_k_w_per_m_k": {"1": 0.92, "2": 0.936, "3": 0.974, "4": 0.977, "5": 0.896, "6": 0.984}, "thermal_diffusivity_at_300_k_mm2_per_s": 0.378, "by_temperature_w_per_m_k": {"100 K": 0.442, "150 K": 0.635, "200 K": 0.776, "250 K": 0.877, "300 K": 0.948, "400 K": 1.04, "500 K": 1.09, "600 K": 1.11}, "notes_on_the_results": {"cautions": ["In cell 3, some interpolated modes away from Γ are imaginary, and are left out."]}}, "minimum_thermal_conductivity": {"method": "Cahill and Pohl's formula, for comparison, with the speeds of sound from Voigt's averages of VASP's r²SCAN+rVV10 elastic constants. For those a learned potential proposed how the ions follow a strain.", "known_error": "For about 75 oxides and nitrides, the value at 300 K was a median 1.0 times the measured one, and 0.7 to 1.6 for eight in ten. Such cells' Young's moduli average about a fifth under the measured ones, so the speeds are probably a tenth low.", "longitudinal_and_transverse_speeds_km_per_s": [5.56, 2.89], "at_300_k_w_per_m_k": 1.0, "at_high_temperature_w_per_m_k": 1.2}, "thermodynamics": {"method": "Our harmonic sums over the same r²SCAN+rVV10 modes of our DFT code, at constant volume.", "known_error": "They weren't checked against measurements. They leave out anharmonicity, expansion, the glass transition and the configurational entropy.", "heat_capacity_j_per_g_k": {"100 K": 0.166, "150 K": 0.259, "200 K": 0.333, "250 K": 0.386, "300 K": 0.426, "400 K": 0.475, "500 K": 0.503, "600 K": 0.52}, "vibrational_entropy_at_300_k_j_per_k_and_mole_of_atoms": 19.0, "zero_point_energy_mev_per_atom": 68.9}, "vibrations": {"method": "Our sums over the same harmonic r²SCAN+rVV10 modes and Allen–Feldman diffusivities of our DFT code, with the cells pooled. A participation ratio is 1 where all atoms share a mode's energy equally.", "known_error": "They weren't checked against measurements. In four cells of various glasses, VASP's wavenumbers agreed within about 5 cm⁻¹ (root mean square). So small a cell describes the lowest band poorly, and overstates a localised mode's participation ratio.", "columns": ["per cent of the modes", "their mean diffusivity in mm²/s", "per cent of the conductivity at 300 K", "their mean participation ratio at Γ", "per cent of the infrared intensity at Γ, by the Born charges of every cell"], "by_wavenumber_per_cm": {"0 to 50": [1.3, 1.011, 4.6, 0.15, 0.1], "50 to 100": [5.8, 0.574, 11.5, 0.23, 0.7], "100 to 150": [8.7, 0.449, 13.3, 0.29, 1.7], "150 to 200": [9.0, 0.418, 12.4, 0.36, 3.6], "200 to 250": [9.0, 0.371, 10.6, 0.43, 6.7], "250 to 300": [8.5, 0.345, 8.9, 0.44, 11.6], "300 to 350": [8.2, 0.332, 7.8, 0.44, 13.6], "350 to 400": [7.9, 0.325, 6.9, 0.41, 11.4], "400 to 450": [7.6, 0.32, 6.1, 0.39, 12.7], "450 to 500": [7.0, 0.307, 5.0, 0.36, 10.1], "500 to 550": [6.3, 0.292, 3.9, 0.33, 7.5], "550 to 600": [5.5, 0.288, 3.1, 0.31, 7.2], "600 to 650": [3.8, 0.288, 1.9, 0.27, 4.1], "650 to 700": [3.2, 0.291, 1.5, 0.29, 3.2], "700 to 750": [3.0, 0.281, 1.2, 0.26, 1.9], "750 to 800": [2.6, 0.243, 0.8, 0.19, 2.0], "800 to 850": [1.9, 0.168, 0.4, 0.11, 1.1], "850 to 900": [0.5, 0.089, 0.0, 0.05, 0.7], "900 to 950": [0.1, 0.179, 0.0, 0.03, 0.2]}}, "dielectric_response": {"method": "Perturbation theory in r²SCAN+rVV10 by our DFT code, on a shifted 2×2×2 mesh, with the ions' part from the harmonic modes at Γ. One soft mode can dominate that part in a cell, so these are medians over every cell.", "known_error": "These weren't themselves checked against measurements. In 356 oxide cells both constants were a median 2% above those of a method in VASP, whose static constant erred by about 25% against measured oxides. That one was 1.6 to 1.8 times too high for five of nine films with much La or Zr, and only 0.4 to 0.6 of the four highest measured constants, those of Nb₂O₅, SrTa₂O₆, LaLuO₃ and a bismuth borate.", "electronic_dielectric_constant": 4.68, "static_dielectric_constant": 22.9, "mean_born_charges_e": {"Hf": 5.12, "O": -2.55, "Ti": 4.85, "Y": 3.96, "Zr": 5.18}}, "run_times": ["r²SCAN+rVV10 relaxation, perturbation theory with a field and Allen–Feldman sums in our DFT code, 6 runs (97 to 103 atoms): 505 to 741 s each on 16 vCPUs (AMD EPYC)."]}